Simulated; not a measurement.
{"formula": "Mg2Zn2Ga7", "space_group": "C2/m", "property": "relaxed structure and formation energy", "method": {"name": "r²SCAN", "program": "dft", "known_error": "On alloys and other crystals with few anions or none in our tests, it missed measured formation enthalpies by 0.05 eV per atom and volumes by 1.5% on average. Its competing phases and elements may have used any of our builds. Put on one zero, their energies agreed within 0.13 meV per atom in nine of ten, but about one magnetic run in fifty ended in another state."}, "notes": ["The hull is built from a list of measured and predicted phases of these elements, in the same method. Most of those were relaxed by a learned potential and then loosely by DFT, which in a few left the potential's cell as it was.", "The states at the Fermi level are averaged over about 0.1 eV.", "A label such as Ga1 counts that element's sites, in the structure's order.", "The formation energy is relative to hcp Mg, hcp Zn and α-Ga.", "Our list of phases has no other structure of this formula, so none was compared."], "values": {"formation_energy_eV_per_atom": 0.025, "energy_above_hull_meV_per_atom": 115, "cohesive_energy_eV_per_atom": 2.36, "band_gap_eV": 0.0, "states_at_fermi_level_per_eV_per_atom": 0.3, "unenhanced_sommerfeld_coefficient_mJ_per_K2_per_mol_of_atoms": 0.71, "density_g_per_cm3": 5.55, "volume_Å3_per_atom": 18.15, "magnetic_order": "none", "dimensions_of_bonding": 3, "is_polar": false, "nearest_neighbours_Å": {"Zn–Zn": 2.59, "Ga–Ga": 2.6, "Zn–Ga": 2.63, "Mg–Ga": 2.78}, "neighbours": {"Mg": "8 Ga at 2.78 to 3.34 Å and 4 Zn (2 at 2.78 and 2 at 2.87 Å)", "Zn": "1 Zn at 2.59 Å, 4 Ga (2 at 2.63 and 2 at 2.64 Å) and 4 Mg (2 at 2.78 and 2 at 2.87 Å)", "Ga1": "2 Mg at 2.78 Å and 8 Ga (4 at 2.85 and 4 at 2.97 Å)", "Ga2": "2 Zn at 2.63 Å, 4 Ga (2 at 2.68 and 2 at 2.76 Å) and 3 Mg (1 at 2.95 and 2 at 3.34 Å)", "Ga3": "6 Ga at 2.60 to 2.97 Å, 1 Zn at 2.64 Å and 2 Mg at 3.01 and 3.06 Å"}, "shortest_distances_of_other_pairs_Å": {"Mg–Mg": 3.87}, "lowest_mixture_of_other_formulas": [{"formula": "Mg2Ga5", "space_group": "I4/mmm", "share_of_atoms": 0.521, "formation_energy_eV_per_atom": -0.137, "structure_is_from": "the Materials Project"}, {"formula": "Ga", "share_of_atoms": 0.265}, {"formula": "Mg2Zn11", "space_group": "Pm-3", "share_of_atoms": 0.215, "formation_energy_eV_per_atom": -0.084, "structure_is_from": "the Materials Project"}], "energy_above_that_mixture_meV_per_atom": 115}, "structure": {"cell": {"a": 8.151, "b": 6.477, "c": 8.414, "beta": 115.98}, "sites": [["Mg", "4i", 0.1507, 0, 0.8666], ["Zn", "4g", 0, 0.2997, 0], ["Ga", "2c", 0, 0, 0.5], ["Ga", "4i", 0.4324, 0, 0.2361], ["Ga", "8j", 0.2102, 0.2122, 0.3354]], "relaxed_in": "r²SCAN", "before_relaxation": {"source": "a calculated one from the Alexandria database", "space_group": "C2/m", "cell": {"a": 8.418, "b": 6.731, "c": 8.349, "beta": 118.43}, "sites": [["Mg", "4i", 0.1491, 0, 0.8855], ["Zn", "4g", 0, 0.3071, 0], ["Ga", "2c", 0, 0, 0.5], ["Ga", "4i", 0.4643, 0, 0.2657], ["Ga", "8j", 0.2238, 0.2044, 0.3336]]}}, "notes_on_the_results": {"notes": ["DFT reaches this structure both by itself and after a learned potential has taken the relaxation's first steps. No distortion of lower symmetry was looked for, except any that an order of spins or orbitals brings, so the crystal may be unstable against one.", "No moments survive from a start with parallel spins."]}, "run_times": {"relaxation_and_ground_state": ["The learned potential PET-MAD, first guess at the structure, which DFT may not use (11 atoms): 15 s on 4 vCPUs (AMD EPYC).", "r²SCAN single point, 3 runs (11 atoms): from 16 s (180 k-points, light settings) to 27 s (50 k-points, spin-polarised) on 4 vCPUs (Intel Xeon), summing to 70 s.", "r²SCAN single point, 2 runs (11 atoms): 7 s (180 k-points, spin-polarised, light settings) and 9 s (480 k-points) on 16 vCPUs (AMD EPYC).", "r²SCAN relaxation, 3 runs (11 atoms): from 9 s (80 k-points, 6 steps) to 38 s (480 k-points, 11 steps) on 16 vCPUs, summing to 64 s.", "r²SCAN single point with band energies (11 atoms, 240 k-points, bands at 320 k-points): 16 s on 16 vCPUs (AMD EPYC).", "Together these used 31 vCPU-minutes."]}}